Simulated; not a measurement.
{"formula": "Ba4MgSb3O12", "space_group": "Im-3m", "property": "optical response and colour of a metal", "method": {"name": "r²SCAN", "program": "dft", "known_error": "In our tests on 21 metals, its reflectance near 633 nm missed the measured one by 4 percentage points in the median, but by 19 to 28 in copper, TiN and AuAl₂, and in an earlier test by 38 in VN."}, "notes": ["The spectrum is that of independent particles, without local fields or spin–orbit coupling. The free electrons' damping isn't calculated, but taken as 0.1 eV. The transitions between bands are smeared by 0.1 eV, and their lifetimes, which would smooth peaks and dips, are left out.", "A reflectance is a flat surface's at normal incidence, and the colour is that of its mirror reflection in daylight. They and ε are means over polarisations. The film is free-standing and has that mean ε, and the sunlight is AM1.5G. The sphere is far smaller than the wavelength, and a value for a range is a mean over photon energy.", "The lowest plasmon is taken as the first energy at which ε₁ rises through zero with an ε₂ under 2, or under 5 if that zero is sharp. The strongest peak of energy loss can lie far higher."], "caution": "The crystal's structure or ground state is in some doubt; see the notes after the results.", "structure": {"cell": {"a": 8.264}, "sites": [["Ba", "8c", 0.25, 0.25, 0.25], ["Mg", "2a", 0, 0, 0], ["Sb", "6b", 0, 0.5, 0.5], ["O", "12d", 0.25, 0, 0.5], ["O", "12e", 0.2602, 0, 0]], "relaxed_in": "r²SCAN", "starting_structure": "a calculated one from the Alexandria database"}, "values": {"unscreened_plasma_energy_of_free_electrons_eV": 2.47, "lowest_plasmon_eV": 1.24, "interband_onset_eV": 4.03, "width_of_clear_window_above_plasmon_eV": 2.79, "reflectance_percent": {"450 nm": 10, "550 nm": 8, "633 nm": 6, "650 nm": 5}, "permittivity_at_633_nm": {"ε1": 2.7, "ε2": 0.14}, "interband_ε2": {"0.5 eV": 0.0, "0.75 eV": 0.2, "1 eV": 0.65, "1.25 eV": 0.3, "1.5 eV": 0.12, "2 eV": 0.06, "3 eV": 0.02, "5 eV": 1.5}, "colour_CIELAB": {"L*": 33, "a*": -2, "b*": -8, "C*": 8}, "sunlight_absorbed_by_an_opaque_piece_percent": 79, "daylight_through_a_10_nm_film_percent": 97, "absorption_of_a_small_sphere_in_water_um2_per_um3": {"400 to 700 nm": 0.58, "700 to 1350 nm": 9.6}, "mean_interband_ε2_from_800_to_2500_nm": 0.29}, "ground_state": {"method": "r²SCAN", "program": "dft", "energy_above_hull_meV_per_atom": 41, "magnetic_order": "none"}, "notes_on_the_results": {"notes": ["With the transitions between bands, the lowest plasmon lies at 1.24 eV, where the mean ε₁ rises through zero and ε₂, with the free electrons' part, is 0.64.", "Up to 8 eV, the mean ε₂ of the transitions between bands has local peaks of 0.65 at 1.0 eV and 1.6 at 4.4 eV. It first reaches 1 at 4.03 eV. It stays under 1 from the plasmon up to 4.03 eV, which is a clear window of 2.79 eV.", "Between 0.5 and 5 eV, a small sphere of it in water absorbs with its most prominent peak at 0.87 eV, where its cross-section for each volume is 64 μm² per μm³ and ε is −3.4 + 1.4i. The sphere's plasmon needs ε₁ near −3.5 and a small ε₂.", "The remaining notes are on the crystal's structure and ground state.", "The ground state's Fermi level lies about 1.8 eV above a gap of about 1.4 eV, with 1 electron between them for every 20 atoms.", "By the formula's charges, its Sb has a partly filled s shell, so in the real crystal those ions may split into two valences and open a gap. In our tests BaBiO₃, SrBiO₃ and BiO₂ were metals with one Bi site, but had gaps in lower forms with two."]}, "run_times": {"this_property": ["r²SCAN single point with independent-particle optics (20 atoms, 6×6×6 k-mesh, 191 bands, k·p interpolation between the k-points): 47 s on 4 vCPUs (AMD EPYC)."]}}